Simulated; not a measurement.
{"material": "amorphous Si₇₆La₂₄ oxynitride with 48% N", "nominal_atomic_percent": {"La": 9.54, "N": 28.92, "O": 31.33, "Si": 30.21}, "how_its_cells_were_made": "The learned potential PET-MAD-S 1.6 cooled 6 melts of about 102 atoms (starting temperature 3800 to 4300 K) at 83 to 94 K/ps, with its pressure corrected to DFT's, to 45% of their starting temperature, and then to 300 K in a few ps. VASP, in r²SCAN+rVV10 without spin, then relaxed each glass's atoms and volume at 0 K. Springs kept the hot anions from pairing. So fast a quench leaves more disorder than a real glass has, and the composition may really crystallise or unmix.", "cell": "Number 2 of 6. One cell's values scatter about the glass's.", "atoms_in_the_cell": {"La": 9, "N": 29, "O": 32, "Si": 31}, "structure": {"method": "A learned potential's quench, last relaxed in r²SCAN+rVV10 by our DFT code.", "cubic_cell_side_angstrom": 11.038, "positions_angstrom": {"La": [[6.7, 9.81, 0.98], [3.1, 8.72, 0.81], [10.56, 0.64, 2.9], [9.25, 4.38, 8.29], [6.4, 9.87, 6.15], [3.05, 10.96, 7.99], [6.57, 2.6, 6.46], [1.46, 8.89, 4.6], [7.37, 5.36, 1.37]], "N": [[7.82, 3.01, 0.67], [4.55, 8.93, 7.63], [1.55, 10.21, 2.83], [6.49, 0.94, 4.55], [8.18, 8.05, 10.87], [8.07, 5.35, 3.99], [1.05, 3.47, 0.3], [5.66, 1.2, 11.01], [10.32, 2.36, 9.17], [4.33, 8.49, 5.03], [4.53, 6.18, 6.91], [3.52, 1.71, 9.47], [3.22, 7.19, 2.86], [6.02, 2.42, 2.57], [10.49, 10.41, 9.08], [2.0, 9.39, 9.63], [8.09, 0.6, 2.02], [10.57, 7.51, 3.91], [3.98, 3.39, 7.22], [4.2, 4.63, 9.37], [6.34, 7.2, 8.74], [2.22, 7.68, 6.95], [6.17, 0.42, 7.83], [3.2, 0.02, 0.82], [0.35, 7.69, 8.94], [2.35, 4.3, 2.83], [8.08, 0.8, 9.99], [10.71, 4.6, 3.76], [10.25, 1.29, 0.62]], "O": [[9.82, 8.85, 6.92], [1.73, 5.76, 5.06], [0.97, 6.32, 1.94], [1.66, 1.78, 2.46], [3.89, 0.67, 3.37], [8.67, 2.63, 3.76], [3.15, 1.04, 6.07], [6.94, 4.79, 7.42], [5.12, 8.97, 2.4], [3.14, 5.58, 0.65], [3.46, 7.28, 9.39], [9.61, 6.51, 1.58], [8.86, 6.91, 8.33], [8.08, 5.43, 10.11], [10.88, 8.73, 0.32], [9.88, 10.05, 4.41], [2.02, 5.16, 7.67], [7.89, 8.23, 4.24], [9.32, 0.53, 7.34], [5.45, 4.05, 0.54], [6.89, 7.03, 6.07], [9.08, 9.01, 2.12], [4.52, 2.83, 4.79], [10.82, 6.27, 6.82], [9.09, 3.72, 6.04], [6.08, 2.72, 8.93], [3.54, 2.61, 1.0], [5.53, 6.5, 0.25], [5.09, 9.19, 10.34], [0.86, 10.45, 6.63], [1.83, 3.21, 5.29], [5.89, 6.72, 3.56]], "Si": [[4.41, 2.98, 8.88], [11.02, 2.43, 10.72], [7.44, 1.62, 3.21], [1.36, 4.36, 4.22], [2.09, 3.12, 1.55], [3.89, 1.3, 0.03], [7.78, 6.96, 9.64], [6.22, 6.21, 7.32], [3.96, 7.79, 6.5], [4.55, 5.27, 10.92], [6.47, 1.11, 9.37], [4.63, 7.82, 3.49], [10.22, 7.51, 7.74], [3.26, 2.6, 5.85], [9.53, 0.82, 9.03], [6.19, 2.62, 0.88], [9.39, 8.67, 3.74], [2.08, 7.95, 8.71], [2.53, 5.87, 2.14], [10.68, 6.2, 2.87], [9.14, 4.13, 4.46], [4.94, 8.16, 9.11], [2.61, 0.37, 2.37], [1.41, 6.19, 6.58], [8.57, 1.5, 0.58], [0.32, 9.2, 9.86], [5.08, 1.65, 3.77], [7.25, 6.7, 4.49], [10.46, 10.34, 7.31], [9.49, 8.03, 0.87], [3.65, 5.0, 7.8]]}}, "density": {"method": "The volume that VASP's r²SCAN+rVV10 gave after the learned potential's quench.", "known_error": "It was 4% from the measured density (root mean square) in 45 oxide glasses and dense films.", "g_per_cm3": 3.75}, "thermal_conductivity": {"method": "Calculated by the harmonic theory of Allen and Feldman, in r²SCAN+rVV10 without spin, by our plane-wave PAW DFT code. That relaxed the cell's atoms again at its volume, to 0.003 eV/Å, and found its force constants by perturbation theory, at 500 eV and Γ. They were interpolated to 4×4×4 wavevectors, with the long-ranged forces of the Born charges. A mode's diffusivity sums its couplings to the others by the heat flux, and we gave that sum's delta function a Gaussian's standard deviation of 1.5 meV, which is four spacings of the lower half of the modes. The modes have Bose–Einstein statistics, and the structure is frozen at every temperature. Anharmonicity, the long free paths of sound waves, any electrons' heat and a film's interfaces are left out.", "known_error": "It usually reads low, and it failed its check on films. For about 55 bulk oxide glasses at room temperature, it gave a median 0.8 of the measured value, and 0.65 to 1.1 for eight in ten. About a quarter of those were measured as diffusivities, which we multiplied by our own heat capacities. For 19 oxide and nitride films the median was 0.8 too, but that range was 0.5 to 1.6, and it predicted the changes between one laboratory's films no better than assuming none. In–Zn and In–Ga–Zn oxides read 0.45 to 0.75, and no oxide of Hf or Zr could be checked. Other temperatures are nearly unchecked, and the cold values can be much lower still, as Si₃N₄'s was at 100 K.", "at_300_k_w_per_m_k": 0.79, "along_x_y_and_z_at_300_k_w_per_m_k": [0.895, 0.584, 0.892], "by_temperature_w_per_m_k": {"100 K": 0.347, "150 K": 0.509, "200 K": 0.63, "250 K": 0.721, "300 K": 0.79, "400 K": 0.884, "500 K": 0.941, "600 K": 0.978}}, "dielectric_response": {"method": "Perturbation theory in r²SCAN+rVV10 by our DFT code, on a shifted 2×2×2 mesh, with the ions' part from the harmonic modes at Γ. One soft mode can dominate that part in a cell.", "known_error": "These weren't themselves checked against measurements. In 356 oxide cells both constants were a median 2% above those of a method in VASP, whose static constant erred by about 25% against measured oxides. That one was 1.6 to 1.8 times too high for five of nine films with much La or Zr, and only 0.4 to 0.6 of the four highest measured constants, those of Nb₂O₅, SrTa₂O₆, LaLuO₃ and a bismuth borate.", "electronic_dielectric_constant": 3.56, "static_dielectric_constant": 10.9, "mean_born_charges_e": {"La": 3.93, "N": -2.38, "O": -2.04, "Si": 3.19}}, "run_times": ["r²SCAN+rVV10 relaxation, perturbation theory with a field and Allen–Feldman sums in our DFT code (101 atoms): 485 s on 16 vCPUs (AMD EPYC)."]}